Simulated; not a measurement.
{"material": "amorphous SiO₂/largely crystalline HfO₂ with an oxide layer of 75% V and 25% Sc", "family": "dipole layers between amorphous silica and largely crystalline hafnia", "design": {"dopant": "V", "codopant": "Sc", "share": 25}, "added_cations_1e14_per_cm2": {"Sc": 1.81, "V": 5.44}, "method": "Learned potentials made this structure. NEP89 quenched the two films, and PET-MAD relaxed them, and then, with every mass set to 25 u, melted the middle of the stack at 5000 K, held it at 3200 K for 4.5 ps, cooled it to 1400 K in 9 ps and then to 100 K, and relaxed it. r²SCAN at 500 eV (PAW, Γ point, dipole correction) then relaxed it for up to 12 steps, towards 0.12 eV/Å. Atoms tagged 0 stayed where the potentials put them, and those tagged 2 moved as one body. The undoped stacks' and crystalline oxides' values were calculated beforehand in the DFT code, with the same PAW files. A threshold shift is the vacuum step of a blank, which is the same stack with a layer of HfO₂, less this stack's.", "check_against_measurements": "This method missed its check: for six elements, differences between mean shifts were 0.32 V off, where 0.25 was allowed and predicting no change gives 0.44. That supports a large change's direction, and not its size. The other quantities are unchecked. Measured with Sc alone, in other stacks: −0.05 V for a whole film of its oxide, with fixed charge taken out (Adachi et al., ECS Transactions 11(4), 157, 2007). No measured shift was compared for V.", "limits": "There is no silicon channel, gate metal or fixed charge, and the layer was put at the interface by hand. The potentials have no explicit long-range electrostatics. PET-MAD's energies favour large dipoles more than r²SCAN's do, so it probably exaggerates differences between layers. The slab's free faces can set its gap. The melt's height is fixed by an assumed volume for each oxide, which the added thickness mostly repeats.", "note": "This is one small glass. Its step scatters from glass to glass by 0.6 to 1.2 V, depending on the layer, so only the mean of many is a prediction. A state's shares are as the DFT code divides it among the atoms, and another division would give other shares.", "zero_of_the_shifts": "The blank only adds HfO₂ to HfO₂, which should shift nothing, yet its vacuum step lies 0.26 ± 0.05 V from that of the stack with no layer, for an unknown cause. So the zero of these shifts is unsure by about that much, and those from the blank were mostly more negative than the measured ones. This layer's mean shift is negative from the blank and positive from the stack with no layer, so the calculation doesn't show which way it moves a threshold.", "threshold_shift_of_all_cells_V": {"mean": -0.127, "standard_error": 0.072, "cells": 121, "mean_from_the_stack_with_no_layer": 0.141}, "r2SCAN": {"vacuum_step_hafnia_less_silica_eV": -0.939, "slab_gap_eV": 2.205, "highest_filled_state_shares": {"O": 0.96, "Si": 0.0, "Hf": 0.04, "V": 0.0, "Sc": 0.0}, "lowest_empty_state_shares": {"O": 0.23, "Si": 0.0, "Hf": 0.02, "V": 0.73, "Sc": 0.02}, "threshold_shift_V": -0.649, "largest_force_left_eV_per_angstrom": 0.079, "dopants": {"Sc": {"effective_coordination_number": 5.26, "oxygen_bond_angstrom": 2.098, "share_of_its_oxygens_on_Si": 0.1, "share_of_its_oxygens_on_Hf": 0.7}, "V": {"effective_coordination_number": 4.0, "oxygen_bond_angstrom": 1.72, "share_of_its_oxygens_on_Si": 0.17, "share_of_its_oxygens_on_Hf": 0.67}}, "Si_O_Si_bridges": 43, "oxygens_on_one_Si": 10, "O_O_bonds": 0}, "structure_from_the_learned_potentials": {"cell_angstrom": [10.5, 10.5, 30.0], "elements": "O Si O O Si O O O O O O O Si Si O O Si Si O O Si O O O O O O Si Si O Si Si O Si Si Si O Si O O O Si Si O O O O O Si Si O O Si Si O O O O O O Si O O O O Si O O O O Si O O O O Hf O O Hf O O O O O O O Hf O O O O O O Hf O O O O Hf O O O Hf Hf O O Hf Hf O O O O O O O O Hf O Hf O Hf Hf O Hf O Hf O Hf O Hf Hf O Hf O O Hf O Hf Hf O O Hf O Hf O V Sc O O O O V O O O V Sc V O O O O V O O O V O O O", "tags": "11101010001001110000010010011111101100010101111100010010000101001011001012222211221111222121212211221211112221111112122212222121211121212221121111111111111111111111111111", "positions_angstrom": [[3.542, 3.791, 13.239], [9.455, 8.89, 11.496], [9.744, 10.464, 11.483], [10.174, 3.996, 5.39], [2.747, 3.322, 14.57], [6.128, 1.006, 5.868], [5.792, 1.515, 10.432], [4.032, 7.667, 8.491], [0.287, 7.834, 7.706], [8.171, 8.088, 8.055], [5.82, 1.76, 14.205], [9.475, 1.37, 5.781], [5.433, 10.312, 6.762], [3.865, 3.793, 9.599], [9.823, 8.366, 10.021], [7.584, 1.058, 12.486], [9.619, 8.668, 8.455], [2.504, 10.096, 7.023], [2.319, 4.42, 5.768], [2.261, 8.677, 6.221], [0.765, 8.012, 6.161], [6.776, 6.589, 10.12], [1.303, 0.606, 6.651], [10.314, 9.224, 5.55], [7.879, 8.698, 11.846], [5.412, 8.695, 6.444], [7.575, 3.194, 5.692], [3.756, 5.004, 12.207], [4.4, 1.034, 13.956], [3.488, 2.2, 9.956], [6.346, 5.114, 10.741], [8.668, 1.169, 11.286], [10.224, 4.318, 9.992], [4.936, 7.294, 7.187], [4.314, 1.014, 10.765], [9.3, 4.06, 11.299], [6.409, 2.52, 7.994], [6.594, 1.3, 9.055], [6.242, 6.45, 7.634], [3.106, 4.642, 10.76], [8.523, 5.543, 8.614], [7.474, 1.715, 13.99], [10.264, 0.127, 6.435], [8.072, 1.121, 9.753], [9.845, 4.918, 12.521], [4.414, 10.026, 14.651], [5.435, 4.226, 9.726], [6.962, 8.89, 14.684], [9.132, 2.937, 6.098], [0.816, 5.0, 6.022], [6.099, 10.469, 8.245], [2.634, 8.112, 10.736], [6.217, 2.586, 6.369], [9.75, 4.507, 8.487], [5.35, 5.305, 12.013], [9.269, 3.171, 7.702], [0.504, 5.069, 7.62], [4.152, 6.164, 6.31], [0.719, 6.55, 5.458], [4.296, 9.945, 10.303], [3.755, 4.588, 6.541], [3.022, 6.276, 12.86], [2.544, 9.824, 8.616], [3.454, 4.271, 8.105], [9.54, 2.484, 11.542], [7.463, 6.754, 8.627], [1.179, 3.63, 14.528], [3.127, 1.738, 14.658], [3.888, 0.28, 6.621], [4.923, 3.544, 6.042], [3.405, 8.81, 9.512], [9.679, 10.195, 7.897], [9.299, 0.768, 20.933], [2.743, 2.583, 22.59], [0.017, 2.575, 22.785], [4.147, 7.824, 23.08], [2.775, 0.826, 24.541], [8.027, 0.827, 24.542], [9.805, 4.288, 14.38], [7.723, 9.299, 19.407], [0.011, 6.071, 22.789], [8.021, 4.326, 24.556], [5.323, 6.374, 19.286], [2.755, 8.045, 18.746], [1.411, 6.002, 20.231], [9.641, 7.89, 20.984], [9.394, 4.322, 23.081], [2.771, 4.323, 24.551], [0.336, 0.82, 24.6], [5.207, 8.126, 12.712], [2.734, 6.069, 22.593], [1.924, 8.559, 14.035], [7.984, 6.069, 22.595], [6.696, 5.947, 20.759], [7.994, 2.585, 22.595], [0.018, 9.57, 22.781], [7.995, 3.145, 18.329], [1.593, 9.982, 17.068], [1.485, 2.574, 24.173], [8.024, 7.822, 24.546], [1.281, 10.284, 19.698], [5.582, 7.829, 24.61], [0.706, 1.213, 18.034], [8.478, 2.596, 20.338], [8.927, 4.731, 16.235], [9.296, 4.418, 20.964], [4.147, 4.326, 23.08], [6.736, 2.577, 24.177], [5.264, 9.574, 22.789], [10.185, 6.374, 14.76], [5.172, 7.896, 16.65], [7.373, 6.536, 13.452], [6.442, 7.87, 21.174], [7.937, 6.461, 19.326], [6.77, 1.34, 20.356], [0.332, 7.823, 24.605], [3.24, 8.152, 12.608], [5.587, 0.826, 24.603], [9.399, 7.82, 23.078], [5.58, 4.326, 24.609], [6.363, 9.827, 20.797], [4.153, 0.828, 23.077], [2.772, 7.822, 24.548], [6.731, 6.075, 24.181], [5.268, 2.578, 22.788], [3.323, 6.06, 20.131], [5.26, 6.077, 22.794], [3.163, 9.545, 20.238], [2.742, 9.573, 22.592], [9.714, 9.585, 19.874], [6.507, 7.873, 18.436], [4.266, 0.722, 20.923], [1.484, 9.57, 24.173], [9.561, 0.023, 17.999], [7.994, 9.573, 22.593], [10.021, 6.092, 20.089], [0.33, 4.321, 24.607], [9.404, 0.822, 23.075], [6.734, 9.574, 24.175], [10.267, 2.475, 16.656], [6.348, 10.16, 16.9], [1.48, 6.07, 24.177], [5.074, 9.344, 19.328], [5.192, 2.636, 20.363], [8.002, 7.867, 17.017], [1.459, 8.4, 17.655], [8.438, 9.912, 16.398], [8.226, 3.142, 14.026], [4.157, 4.367, 20.944], [4.022, 0.867, 12.363], [3.042, 4.957, 18.36], [9.422, 3.646, 17.611], [6.732, 3.879, 20.613], [8.152, 0.807, 15.119], [10.289, 8.089, 12.625], [0.312, 7.95, 14.302], [9.595, 6.648, 16.842], [3.502, 3.567, 17.598], [10.437, 7.96, 18.51], [9.927, 8.995, 15.215], [1.253, 7.331, 16.392], [10.168, 5.193, 18.251], [6.882, 7.998, 13.116], [3.705, 7.839, 21.058], [2.411, 2.307, 17.889], [7.706, 4.306, 11.051], [5.598, 9.238, 15.755], [3.497, 3.965, 15.884], [10.252, 2.594, 19.166], [4.91, 2.967, 18.41]]}, "structure_after_r2SCAN": {"cell_angstrom": [10.5, 10.5, 30.0], "elements": "O Si O O Si O O O O O O O Si Si O O Si Si O O Si O O O O O O Si Si O Si Si O Si Si Si O Si O O O Si Si O O O O O Si Si O O Si Si O O O O O O Si O O O O Si O O O O Si O O O O Hf O O Hf O O O O O O O Hf O O O O O O Hf O O O O Hf O O O Hf Hf O O Hf Hf O O O O O O O O Hf O Hf O Hf Hf O Hf O Hf O Hf O Hf Hf O Hf O O Hf O Hf Hf O O Hf O Hf O V Sc O O O O V O O O V Sc V O O O O V O O O V O O O", "tags": "11101010001001110000010010011111101100010101111100010010000101001011001012222211221111222121212211221211112221111112122212222121211121212221121111111111111111111111111111", "positions_angstrom": [[3.539, 3.893, 13.233], [9.427, 8.945, 11.478], [9.734, 10.516, 11.48], [10.174, 3.996, 5.39], [2.716, 3.486, 14.564], [6.128, 1.006, 5.868], [5.767, 1.487, 10.415], [4.032, 7.667, 8.491], [0.287, 7.834, 7.706], [8.171, 8.088, 8.055], [5.794, 1.864, 14.162], [9.475, 1.37, 5.781], [5.433, 10.312, 6.762], [3.875, 3.835, 9.603], [9.82, 8.397, 10.023], [7.556, 1.172, 12.434], [9.619, 8.668, 8.455], [2.504, 10.096, 7.023], [2.319, 4.42, 5.768], [2.261, 8.677, 6.221], [0.765, 8.012, 6.161], [6.783, 6.602, 10.119], [1.303, 0.606, 6.651], [10.314, 9.224, 5.55], [7.847, 8.769, 11.803], [5.412, 8.695, 6.444], [7.575, 3.194, 5.692], [3.765, 5.096, 12.198], [4.349, 1.198, 13.924], [3.48, 2.248, 9.925], [6.362, 5.132, 10.753], [8.677, 1.234, 11.271], [10.213, 4.352, 10.004], [4.936, 7.294, 7.187], [4.269, 1.06, 10.752], [9.32, 4.105, 11.342], [6.409, 2.52, 7.994], [6.594, 1.3, 9.055], [6.242, 6.45, 7.634], [3.132, 4.714, 10.75], [8.523, 5.543, 8.614], [7.432, 1.846, 13.922], [10.264, 0.127, 6.435], [8.074, 1.166, 9.742], [9.842, 4.939, 12.589], [4.32, 10.158, 14.541], [5.455, 4.233, 9.74], [6.849, 9.053, 14.591], [9.132, 2.937, 6.098], [0.816, 5.0, 6.022], [6.099, 10.469, 8.245], [2.595, 8.082, 10.71], [6.217, 2.586, 6.369], [9.75, 4.507, 8.487], [5.364, 5.356, 12.016], [9.269, 3.171, 7.702], [0.504, 5.069, 7.62], [4.152, 6.164, 6.31], [0.719, 6.55, 5.458], [4.205, 9.958, 10.382], [3.755, 4.588, 6.541], [3.041, 6.378, 12.848], [2.544, 9.824, 8.616], [3.454, 4.271, 8.105], [9.572, 2.524, 11.553], [7.463, 6.754, 8.627], [1.142, 3.672, 14.475], [3.165, 1.929, 14.735], [3.888, 0.28, 6.621], [4.923, 3.544, 6.042], [3.385, 8.802, 9.515], [9.679, 10.195, 7.897], [9.016, 1.494, 20.892], [2.425, 3.322, 22.559], [-0.3, 3.314, 22.754], [3.83, 8.564, 23.049], [2.458, 1.566, 24.51], [7.709, 1.566, 24.51], [9.756, 4.352, 14.484], [7.448, 9.951, 19.404], [-0.307, 6.811, 22.758], [7.703, 5.065, 24.525], [4.952, 7.123, 19.239], [2.462, 8.749, 18.708], [1.032, 6.719, 20.074], [9.386, 8.622, 20.948], [9.076, 5.061, 23.05], [2.453, 5.063, 24.52], [0.019, 1.559, 24.569], [5.176, 8.164, 12.634], [2.417, 6.808, 22.562], [1.894, 8.7, 14.004], [7.667, 6.809, 22.564], [6.165, 6.633, 20.793], [7.676, 3.325, 22.564], [-0.3, 10.309, 22.75], [7.623, 3.914, 18.297], [1.148, 10.569, 16.888], [1.167, 3.314, 24.142], [7.706, 8.562, 24.515], [0.988, 10.97, 19.567], [5.265, 8.569, 24.579], [0.381, 1.83, 17.806], [8.168, 3.307, 20.305], [8.709, 5.25, 16.076], [9.071, 5.064, 20.935], [3.829, 5.065, 23.049], [6.418, 3.317, 24.146], [4.946, 10.313, 22.757], [10.474, 6.454, 14.714], [4.99, 8.158, 16.572], [7.359, 6.654, 13.483], [6.069, 8.584, 21.209], [7.548, 7.139, 19.461], [6.478, 2.056, 20.335], [0.015, 8.562, 24.574], [3.212, 8.249, 12.569], [5.269, 1.565, 24.572], [9.081, 8.56, 23.046], [5.262, 5.065, 24.578], [6.083, 10.515, 20.753], [3.835, 1.567, 23.045], [2.454, 8.562, 24.517], [6.413, 6.814, 24.149], [4.95, 3.318, 22.756], [2.941, 6.802, 20.03], [4.943, 6.817, 22.763], [2.879, 10.268, 20.175], [2.424, 10.312, 22.561], [9.456, 10.314, 19.848], [6.264, 8.495, 18.421], [3.952, 1.462, 20.894], [1.166, 10.309, 24.142], [9.232, 0.671, 17.961], [7.676, 10.312, 22.562], [9.612, 6.797, 20.074], [0.012, 5.061, 24.576], [9.086, 1.561, 23.044], [6.416, 10.314, 24.144], [9.953, 3.111, 16.474], [6.224, 10.373, 16.852], [1.162, 6.809, 24.146], [4.78, 10.046, 19.303], [4.909, 3.345, 20.396], [7.768, 8.235, 17.042], [1.151, 9.005, 17.603], [8.364, 10.167, 16.405], [8.15, 3.282, 14.013], [3.95, 5.19, 20.908], [3.955, 1.042, 12.345], [2.758, 5.593, 18.27], [9.084, 4.282, 17.594], [6.471, 4.587, 20.614], [8.141, 0.932, 15.024], [10.26, 8.152, 12.609], [0.304, 8.058, 14.277], [9.397, 7.136, 16.639], [3.221, 4.154, 17.588], [10.11, 8.633, 18.398], [9.685, 8.918, 15.232], [1.119, 7.797, 16.464], [9.727, 5.84, 18.215], [6.842, 8.093, 13.082], [3.336, 8.554, 21.019], [2.088, 2.93, 17.899], [7.718, 4.332, 11.086], [5.506, 9.436, 15.668], [3.352, 4.306, 15.845], [9.887, 3.231, 18.979], [4.602, 3.593, 18.448]]}, "run_times": ["melt and quench of 2 cells with the learned potential PET-MAD, 64 runs (170 atoms): 3,135 to 6,532 s each on 4 vCPUs (AMD EPYC).", "r²SCAN relaxation, 127 runs (170 atoms): 95 to 1,466 s each on 16 vCPUs (AMD EPYC, Intel Xeon).", "HSE06 single point, 4 runs (170 atoms): 606 to 835 s each on 16 vCPUs (AMD EPYC)."]}